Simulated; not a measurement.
{"formula": "C4H16Fe3N4Se4", "space_group": "C2/c", "property": "orbital make-up of the electronic states", "method": {"name": "r²SCAN+rVV10, with Löwdin's projections of the states", "program": "our DFT code", "known_error": "In our tests on 61 crystals, our DFT code and VASP agreed within 0.05 eV on a centre and 1 point on a share nine times in ten, but another choice of orbitals often changes a share by 10 to 60% of itself, and typically moves a centre by 0.1 eV, or by 0.3 for an early metal's d and 0.7 for a metal's p."}, "notes": ["Our DFT code projects the states on free atoms' orbitals, made orthogonal by Löwdin's method, and our own script averages over energy, so counts and shares are approximate.", "A shell's centre is the mean energy of the middle 80% of its filled states, over all its element's atoms, and its marks are the means around their 10% and 90% points. Its count includes its share of the bonds, so a formally empty shell has one too.", "Energies are from the valence-band top, and states are counted down to −12 eV. A shell may have gaps between its marks, so its centre is a mean and needn't be a level. Weight in a distant band can pull a mark far out, and the centre too.", "The shares of the highest filled and the lowest empty state are means over any states that are degenerate with them. Those within 0.3 eV can differ, since a flatter band nearby can outweigh that state.", "The rest of the states lies in shells that aren't named, such as most elements' outer s, or in no orbital, as between the atoms. Most metals' empty p shells aren't projected on, so their neighbours' counts and shares take in part of that weight.", "These states are calculated without spin–orbit coupling, which would split Se 4p.", "The remaining notes are on the crystal's structure and ground state.", "Without a U, the gap in r²SCAN+rVV10 of a compound with moments on an open d shell can be several times too narrow.", "r²SCAN+rVV10 can choose the wrong magnetic order, or give one to a crystal that really has none."], "caution": "Some of these results are doubtful; see the notes after them.", "structure": {"cell": {"a": 16.999, "b": 7.831, "c": 11.657, "beta": 121.47}, "sites": [["N", "8f", 0.1478, 0.0543, 0.953], ["N", "8f", 0.2428, 0.1332, 0.8235], ["H", "8f", 0.0677, 0.0751, 0.7437], ["H", "8f", 0.0812, 0.1386, 0.3024], ["H", "8f", 0.0933, 0.1032, 0.9567], ["H", "8f", 0.1748, 0.0864, 0.2014], ["H", "8f", 0.1734, 0.043, 0.5208], ["H", "8f", 0.2018, 0.2091, 0.7427], ["H", "8f", 0.1951, 0.378, 0.1694], ["H", "8f", 0.2485, 0.1231, 0.3769], ["Fe", "4c", 0.25, 0.25, 0], ["Fe", "8f", 0.0016, 0.4863, 0.6242], ["C", "8f", 0.116, 0.016, 0.3182], ["C", "8f", 0.1981, 0.035, 0.3014], ["Se", "8f", 0.0128, 0.2633, 0.498], ["Se", "8f", 0.1288, 0.4825, 0.8473]], "relaxed_in": "r²SCAN+rVV10", "starting_structure": "a measured one from the Crystallography Open Database"}, "values": {"filled_shells": {"N 2p": {"electrons_per_atom": 4.0, "centre_eV": -6.94, "lower_mark_eV": -9.6, "upper_mark_eV": -3.4}, "H 1s": {"electrons_per_atom": 0.5, "centre_eV": -7.26, "lower_mark_eV": -10.2, "upper_mark_eV": -4.3}, "Fe 3d": {"electrons_per_atom": 6.3, "centre_eV": -3.79, "lower_mark_eV": -5.2, "upper_mark_eV": -1.1}, "C 2p": {"electrons_per_atom": 2.8, "centre_eV": -6.96, "lower_mark_eV": -9.6, "upper_mark_eV": -4.4}, "Se 4p": {"electrons_per_atom": 4.8, "centre_eV": -2.82, "lower_mark_eV": -5.0, "upper_mark_eV": -1.1}}, "shares_within_0.3_eV_of_the_valence_band_top_percent": {"Fe 3d": 94, "Se 4p": 3, "H 1s": 1, "the rest": 2}, "shares_within_0.3_eV_of_the_conduction_band_bottom_percent": {"Fe 3d": 78, "Se 4p": 16, "H 1s": 1, "the rest": 4}, "shares_of_the_highest_filled_state_percent": {"Fe 3d": 93, "Se 4p": 3, "H 1s": 1, "the rest": 2}, "shares_of_the_lowest_empty_state_percent": {"Fe 3d": 89, "Se 4p": 6, "H 1s": 1, "the rest": 4}}, "ground_state": {"method": "r²SCAN+rVV10", "program": "our DFT code", "energy_above_hull_meV_per_atom": 52, "magnetic_order": "antiferromagnetic"}, "notes_on_the_results": {"notes": ["What a shell has below the lowest energy that is counted, as in the 2s bands of N, O and F, is left out, so its count can be short. That limit may run through a band here, so the marks and centres of H 1s may depend on it."]}, "run_times": {"this_property": ["Our DFT code, r²SCAN+rVV10 single point with density of states (124 atoms, 36 k-points, 140-point k-mesh for the density of states, spin-polarised): 24 min on 16 vCPUs (AMD EPYC)."]}}